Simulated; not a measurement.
{"material": "amorphous SiO₂/largely crystalline HfO₂ with an oxide layer of 50% Hg and 50% Ta", "family": "dipole layers between amorphous silica and largely crystalline hafnia", "design": {"dopant": "Hg", "codopant": "Ta", "share": 50}, "added_cations_1e14_per_cm2": {"Hg": 3.63, "Ta": 3.63}, "method": "Learned potentials made this structure. NEP89 quenched the two films, and PET-MAD relaxed them, and then, with every mass set to 25 u, melted the middle of the stack at 5000 K, held it at 3200 K for 4.5 ps, cooled it to 1400 K in 9 ps and then to 100 K, and relaxed it. r²SCAN at 500 eV (PAW, Γ point, dipole correction) then relaxed it for up to 12 steps, towards 0.12 eV/Å. Atoms tagged 0 stayed where the potentials put them, and those tagged 2 moved as one body. The undoped stacks' and crystalline oxides' values were calculated beforehand in the DFT code, with the same PAW files. A threshold shift is the vacuum step of a blank, which is the same stack with a layer of HfO₂, less this stack's.", "check_against_measurements": "This method missed its check: for six elements, differences between mean shifts were 0.32 V off, where 0.25 was allowed and predicting no change gives 0.44. That supports a large change's direction, and not its size. The other quantities are unchecked. No measured shift was compared for Hg.", "limits": "There is no silicon channel, gate metal or fixed charge, and the layer was put at the interface by hand. The potentials have no explicit long-range electrostatics. PET-MAD's energies favour large dipoles more than r²SCAN's do, so it probably exaggerates differences between layers. The slab's free faces can set its gap. The melt's height is fixed by an assumed volume for each oxide, which the added thickness mostly repeats.", "note": "This is one small glass. Its step scatters from glass to glass by 0.6 to 1.2 V, depending on the layer, so only the mean of many is a prediction. A state's shares are as the DFT code divides it among the atoms, and another division would give other shares.", "zero_of_the_shifts": "The blank only adds HfO₂ to HfO₂, which should shift nothing, yet its vacuum step lies 0.26 ± 0.05 V from that of the stack with no layer, for an unknown cause. So the zero of these shifts is unsure by about that much, and those from the blank were mostly more negative than the measured ones.", "r2SCAN": {"vacuum_step_hafnia_less_silica_eV": -2.068, "slab_gap_eV": 1.986, "highest_filled_state_shares": {"Si": 0.04, "O": 0.82, "Hf": 0.0, "Ta": 0.0, "Hg": 0.13}, "lowest_empty_state_shares": {"Si": 0.01, "O": 0.47, "Hf": 0.03, "Ta": 0.12, "Hg": 0.36}, "threshold_shift_V": 0.595, "largest_force_left_eV_per_angstrom": 0.209, "dopants": {"Hg": {"effective_coordination_number": 2.83, "oxygen_bond_angstrom": 2.115, "share_of_its_oxygens_on_Si": 0.5, "share_of_its_oxygens_on_Hf": 0.42}, "Ta": {"effective_coordination_number": 5.3, "oxygen_bond_angstrom": 1.949, "share_of_its_oxygens_on_Si": 0.32, "share_of_its_oxygens_on_Hf": 0.59}}, "Si_O_Si_bridges": 42, "oxygens_on_one_Si": 13, "O_O_bonds": 0}, "structure_from_the_learned_potentials": {"cell_angstrom": [10.5, 10.5, 29.0], "elements": "Si Si O O O O O Si O O Si O O O Si O O O Si O O Si Si O O O O Si O O O O Si O Si O Si O Si O O O O O Si O Si Si Si O O Si Si O O O O O O Si O O O O O Si O Si Si O Si O O O O Hf O Hf Hf Hf O O O O O O Hf Hf Hf O O O Hf Hf Hf O O O O O Hf O O O O Hf Hf O O Hf O Hf O O O Hf Hf O O O Hf Hf O O Hf O Hf Hf O Hf O Hf O O O O O O O O O O O O O Ta O Ta O O Ta O O O O Hg Ta Hg Hg O O Hg O O O O", "tags": "0001110101000000110010010001101100011110110111111000000001011011000101102221221221121121121221121121222211112222121212121211112221221111111122221111111111111111111111", "positions_angstrom": [[7.484, 8.54, 6.023], [7.099, 0.85, 6.012], [1.597, 6.34, 5.681], [5.694, 0.173, 12.012], [2.523, 2.138, 13.504], [8.245, 0.296, 11.435], [4.735, 9.194, 8.69], [1.655, 9.16, 11.433], [6.748, 2.186, 5.145], [9.942, 2.124, 11.004], [2.865, 2.581, 6.148], [6.34, 3.605, 7.256], [8.898, 7.745, 6.07], [1.711, 3.65, 5.711], [1.023, 4.974, 6.322], [5.766, 0.5, 6.911], [1.852, 4.069, 15.072], [8.071, 4.427, 13.16], [5.43, 6.338, 5.787], [4.28, 2.982, 5.508], [6.545, 2.434, 10.91], [6.027, 9.98, 8.162], [9.657, 0.68, 7.842], [1.675, 3.074, 9.917], [5.428, 6.012, 7.402], [2.886, 7.628, 7.638], [1.308, 4.886, 7.924], [1.681, 3.502, 13.531], [1.353, 6.125, 10.404], [9.919, 5.189, 6.131], [6.632, 0.282, 9.415], [10.291, 5.853, 12.808], [6.574, 5.019, 8.039], [10.076, 2.051, 8.636], [5.82, 3.424, 5.715], [3.419, 1.07, 10.013], [6.721, 0.773, 10.965], [2.466, 6.842, 13.196], [1.316, 6.139, 12.089], [6.456, 7.503, 5.357], [4.242, 3.559, 9.912], [9.992, 4.546, 9.662], [7.07, 8.876, 7.571], [0.666, 7.878, 11.886], [5.683, 3.755, 10.561], [6.524, 4.778, 9.622], [9.624, 4.624, 13.635], [6.424, 8.212, 14.608], [9.685, 0.526, 10.717], [3.097, 2.569, 7.747], [2.08, 8.963, 5.552], [1.762, 10.338, 6.382], [2.645, 7.499, 6.033], [8.332, 1.097, 7.032], [2.472, 10.2, 7.826], [7.482, 9.965, 5.211], [10.321, 6.966, 8.081], [2.422, 8.803, 10.044], [4.007, 6.961, 5.344], [0.51, 5.727, 9.073], [2.675, 9.391, 12.696], [2.395, 1.121, 5.627], [9.544, 10.301, 9.219], [1.97, 4.608, 12.383], [0.201, 0.15, 6.711], [9.241, 6.435, 6.96], [7.943, 5.784, 7.651], [0.079, 3.018, 9.802], [3.154, 8.936, 8.56], [0.486, 10.304, 11.389], [3.1, 2.481, 9.381], [5.884, 4.93, 5.059], [5.535, 4.139, 21.925], [5.538, 7.639, 21.918], [8.063, 0.646, 22.119], [0.392, 7.431, 19.848], [8.06, 7.644, 22.116], [4.279, 0.639, 23.502], [5.34, 0.688, 19.756], [9.529, 4.141, 23.514], [2.809, 7.636, 22.109], [3.3, 0.718, 19.317], [9.432, 8.817, 19.324], [0.288, 0.652, 21.92], [0.871, 0.267, 18.124], [1.448, 5.698, 20.241], [4.28, 4.137, 23.507], [0.803, 0.078, 16.074], [2.844, 6.094, 17.634], [5.569, 2.391, 23.882], [0.016, 1.849, 15.899], [0.284, 4.139, 21.931], [9.529, 7.642, 23.503], [0.291, 3.775, 16.329], [0.063, 3.998, 19.789], [3.129, 2.385, 23.936], [4.315, 6.331, 19.231], [3.64, 4.217, 18.135], [0.32, 9.394, 23.865], [8.516, 0.332, 18.319], [1.697, 9.39, 22.398], [0.287, 7.638, 21.92], [2.813, 0.642, 22.111], [3.13, 9.387, 23.923], [1.319, 9.369, 20.265], [10.169, 0.244, 19.733], [5.193, 4.495, 19.686], [5.492, 4.63, 11.989], [8.379, 5.897, 23.935], [9.532, 0.643, 23.505], [5.54, 0.649, 21.923], [1.693, 2.389, 22.41], [5.665, 3.594, 14.733], [5.568, 9.39, 23.869], [6.836, 2.254, 20.308], [6.945, 5.892, 22.407], [7.762, 2.314, 18.583], [8.06, 4.142, 22.128], [6.315, 6.504, 14.532], [3.13, 5.892, 23.933], [5.666, 7.798, 19.821], [6.948, 9.394, 22.406], [9.488, 2.198, 19.841], [1.0, 5.593, 17.172], [8.03, 5.766, 18.507], [6.094, 1.294, 18.055], [4.278, 7.636, 23.497], [1.692, 5.886, 22.41], [8.382, 9.393, 23.934], [2.636, 9.565, 18.375], [0.319, 5.894, 23.881], [6.945, 2.393, 22.412], [0.019, 3.297, 13.473], [7.443, 8.601, 13.43], [6.612, 9.554, 20.329], [1.106, 3.367, 18.169], [6.719, 5.898, 20.265], [2.808, 1.808, 16.941], [1.864, 7.693, 18.434], [2.655, 9.681, 16.389], [8.381, 2.392, 23.941], [5.568, 5.891, 23.874], [0.321, 2.389, 23.884], [2.809, 4.138, 22.125], [4.851, 8.621, 14.37], [8.284, 8.96, 17.517], [6.99, 7.608, 18.368], [2.786, 2.515, 18.754], [4.506, 9.158, 18.951], [9.081, 7.121, 17.332], [6.329, 4.86, 13.628], [4.346, 2.697, 19.964], [1.057, 8.824, 14.689], [9.458, 5.854, 19.86], [3.217, 6.979, 15.903], [4.136, 2.6, 15.665], [2.942, 8.217, 14.375], [3.863, 1.128, 12.235], [0.219, 7.136, 15.761], [1.586, 2.546, 20.32], [6.618, 4.198, 18.319], [9.32, 8.307, 12.806], [9.662, 9.478, 16.35], [9.528, 4.989, 15.216], [9.121, 3.996, 17.995], [7.008, 8.778, 16.043]]}, "structure_after_r2SCAN": {"cell_angstrom": [10.5, 10.5, 29.0], "elements": "Si Si O O O O O Si O O Si O O O Si O O O Si O O Si Si O O O O Si O O O O Si O Si O Si O Si O O O O O Si O Si Si Si O O Si Si O O O O O O Si O O O O O Si O Si Si O Si O O O O Hf O Hf Hf Hf O O O O O O Hf Hf Hf O O O Hf Hf Hf O O O O O Hf O O O O Hf Hf O O Hf O Hf O O O Hf Hf O O O Hf Hf O O Hf O Hf Hf O Hf O Hf O O O O O O O O O O O O O Ta O Ta O O Ta O O O O Hg Ta Hg Hg O O Hg O O O O", "tags": "0001110101000000110010010001101100011110110111111000000001011011000101102221221221121121121221121121222211112222121212121211112221221111111122221111111111111111111111", "positions_angstrom": [[7.484, 8.54, 6.023], [7.099, 0.85, 6.012], [1.597, 6.34, 5.681], [5.718, 0.158, 12.028], [2.347, 1.984, 13.233], [8.234, 0.336, 11.443], [4.735, 9.194, 8.69], [1.582, 9.16, 11.357], [6.748, 2.186, 5.145], [9.902, 2.175, 11.001], [2.865, 2.581, 6.148], [6.34, 3.605, 7.256], [8.898, 7.745, 6.07], [1.711, 3.65, 5.711], [1.023, 4.974, 6.322], [5.766, 0.5, 6.911], [1.873, 3.941, 14.93], [8.06, 4.283, 12.607], [5.43, 6.338, 5.787], [4.28, 2.982, 5.508], [6.493, 2.418, 10.87], [6.027, 9.98, 8.162], [9.657, 0.68, 7.842], [1.668, 3.018, 9.906], [5.428, 6.012, 7.402], [2.886, 7.628, 7.638], [1.308, 4.886, 7.924], [1.711, 3.431, 13.367], [1.473, 6.105, 10.256], [9.919, 5.189, 6.131], [6.645, 0.263, 9.416], [10.304, 5.759, 12.53], [6.574, 5.019, 8.039], [10.076, 2.051, 8.636], [5.82, 3.424, 5.715], [3.482, 1.074, 10.021], [6.713, 0.773, 10.948], [2.475, 6.789, 12.838], [1.351, 6.056, 11.889], [6.456, 7.503, 5.357], [4.217, 3.582, 9.83], [10.008, 4.563, 9.672], [7.07, 8.876, 7.571], [0.57, 7.865, 11.633], [5.639, 3.742, 10.502], [6.525, 4.776, 9.624], [9.516, 4.561, 13.259], [6.392, 7.914, 14.239], [9.666, 0.572, 10.707], [3.097, 2.569, 7.747], [2.08, 8.963, 5.552], [1.762, 10.338, 6.382], [2.645, 7.499, 6.033], [8.332, 1.097, 7.032], [2.472, 10.2, 7.826], [7.482, 9.965, 5.211], [10.321, 6.966, 8.081], [2.421, 8.814, 10.02], [4.007, 6.961, 5.344], [0.507, 5.73, 9.029], [2.595, 9.397, 12.63], [2.395, 1.121, 5.627], [9.52, 10.313, 9.224], [1.962, 4.512, 12.22], [0.201, 0.15, 6.711], [9.241, 6.435, 6.96], [7.943, 5.784, 7.651], [0.081, 3.027, 9.788], [3.154, 8.936, 8.56], [0.472, 10.36, 11.368], [3.102, 2.456, 9.367], [5.884, 4.93, 5.059], [5.323, 3.619, 21.203], [5.325, 7.12, 21.196], [7.851, 0.126, 21.397], [0.077, 6.93, 19.026], [7.848, 7.124, 21.394], [4.066, 0.119, 22.78], [5.188, 0.179, 19.035], [9.316, 3.622, 22.792], [2.596, 7.116, 21.387], [3.178, 0.168, 18.656], [9.233, 8.593, 19.0], [0.076, 0.132, 21.199], [0.857, -0.045, 17.519], [1.238, 5.214, 19.536], [4.068, 3.617, 22.786], [0.692, -0.23, 15.489], [2.557, 5.455, 16.964], [5.356, 1.871, 23.16], [-0.257, 1.457, 15.359], [0.072, 3.619, 21.209], [9.317, 7.122, 22.781], [-0.02, 3.409, 15.742], [-0.097, 3.56, 19.089], [2.917, 1.865, 23.215], [4.099, 5.782, 18.509], [3.46, 3.634, 17.475], [0.108, 8.874, 23.143], [8.397, -0.014, 17.76], [1.485, 8.87, 21.676], [0.074, 7.118, 21.199], [2.6, 0.122, 21.39], [2.918, 8.867, 23.201], [1.2, 8.869, 19.552], [10.1, -0.051, 19.135], [4.977, 3.941, 18.977], [5.371, 4.543, 11.954], [8.167, 5.377, 23.214], [9.32, 0.123, 22.784], [5.327, 0.129, 21.201], [1.481, 1.869, 21.689], [5.878, 3.201, 14.511], [5.356, 8.87, 23.148], [6.596, 1.777, 19.596], [6.733, 5.372, 21.686], [7.58, 1.89, 17.904], [7.848, 3.623, 21.406], [6.325, 6.222, 14.39], [2.918, 5.372, 23.212], [5.457, 7.251, 19.078], [6.735, 8.874, 21.684], [9.244, 1.843, 19.229], [0.577, 5.185, 16.78], [7.847, 5.301, 17.905], [5.933, 0.823, 17.326], [4.065, 7.117, 22.776], [1.48, 5.367, 21.688], [8.169, 8.873, 23.212], [2.46, 9.004, 17.801], [0.107, 5.374, 23.16], [6.732, 1.873, 21.691], [0.013, 3.284, 13.431], [7.271, 8.17, 12.924], [6.427, 9.02, 19.576], [0.947, 2.882, 17.47], [6.506, 5.381, 19.552], [2.685, 1.306, 16.193], [1.687, 7.162, 17.77], [2.581, 9.258, 15.779], [8.169, 1.872, 23.22], [5.356, 5.371, 23.152], [0.108, 1.869, 23.163], [2.597, 3.618, 21.403], [4.83, 8.347, 14.082], [8.216, 8.624, 17.141], [6.84, 7.089, 17.654], [2.573, 1.916, 18.035], [4.348, 8.624, 18.206], [9.214, 6.862, 17.277], [6.407, 4.595, 13.466], [4.113, 2.156, 19.274], [0.834, 8.476, 14.266], [9.201, 5.285, 19.317], [3.103, 6.598, 15.463], [4.325, 2.092, 15.269], [2.927, 8.074, 14.149], [3.908, 1.065, 12.255], [0.125, 6.822, 15.345], [1.32, 1.902, 19.592], [6.43, 3.723, 17.624], [9.186, 8.158, 12.393], [9.625, 9.097, 16.011], [9.172, 4.862, 14.829], [8.934, 3.545, 17.299], [7.049, 8.56, 15.581]]}, "run_times": ["melt and quench of 2 cells with the learned potential PET-MAD, 64 runs (166 atoms): 2,967 to 5,848 s each on 4 vCPUs (AMD EPYC, Intel Xeon).", "r²SCAN relaxation, 120 runs (166 atoms): 178 to 1,209 s each on 16 vCPUs (AMD EPYC, Intel Xeon).", "HSE06 single point, 3 runs (166 atoms): 631 to 930 s each on 16 vCPUs (AMD EPYC, Intel Xeon)."]}